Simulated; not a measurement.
{"formula": "BaGaUO5", "space_group": "C2/c", "property": "refractive index and optical absorption", "method": {"name": "r²SCAN+U by independent particles, moved to HSE06's gap, without excitons, local fields, phonons or spin–orbit coupling", "program": "dft", "known_error": "We have no test on magnets, and in our tests on 54 other crystals with direct gaps over 1.2 eV, it missed the refractive index measured below the gap by 3% on average."}, "notes": ["In a magnet one shift for all transitions is crude, and those within an ion's own shell, which colour many such crystals, are missing. With uranium, spin–orbit coupling could lower the edge by anything from almost nothing to about 1.2 eV, and no value from this spectrum is corrected for that. If p, d or f levels of uranium form a band edge, spin–orbit coupling mixes them, which can brighten a weak or forbidden transition, though not one that parity forbids, and can shrink the spread between polarisations. r²SCAN+U misplaces the f levels of uranium, so the transitions from or to them are unreliable.", "Spin–orbit coupling, which is left out, splits a partly filled f shell, and may change the gap and this spectrum markedly.", "The onsets share the error of HSE06's gap. We have no test on such magnets, and in our tests on four magnetic dioxides of actinides HSE06 missed the measured gap by 0.3 eV on average.", "The remaining notes are on the crystal's structure and ground state.", "The ground state's moments on uranium are the spins alone, without the orbital moments that spin–orbit coupling brings. The real moments on uranium, and their order, may be quite different, or they may vanish.", "In our tests on UO₂, CeO₂ and CeF₃, the gap in r²SCAN+U was about 1 to 3 eV too narrow (against the measured gaps in Chen and Kaltsoyannis, J. Phys. Chem. C 126, 11426, 2022; Lukens et al., Chemical Science, 2023; and Itoh et al., Journal of Luminescence, 2009).", "With spin–orbit coupling a gap in r²SCAN+U is usually too narrow, so it needn't be nearer the real one than the gap without.", "r²SCAN+U can choose the wrong magnetic order, or give one to a crystal that really has none."], "values": {"refractive_index_at_long_wavelengths": 1.9, "electronic_permittivity": 3.62, "refractive_index_at_589_nm": 1.94, "refractive_index_at_589_nm_by_polarisation": {"at 27° from a": 1.91, "along b": 1.95, "at 51° from c": 1.95}, "birefringence_at_long_wavelengths": 0.038, "birefringence_at_589_nm": 0.041, "abbe_number": 36, "onset_of_direct_absorption_at_1_per_μm_eV": 5.29, "onset_above_band_gap_eV": 1.37, "onset_of_direct_absorption_at_10_per_μm_eV": 5.55, "direct_absorption_at_589_nm_per_μm": 0, "efficiency_of_an_ideal_solar_cell_0.5_μm_thick_by_direct_absorption_percent": 0.0}, "structure": {"cell": {"a": 7.282, "b": 9.84, "c": 7.938, "beta": 113.13}, "sites": [["Ba", "4e", 0, 0.3363, 0.25], ["Ga", "4e", 0, 0.6869, 0.25], ["U", "4a", 0, 0, 0], ["O", "4e", 0, 0.0719, 0.25], ["O", "8f", 0.0943, 0.204, 0.6098], ["O", "8f", 0.193, 0.4319, 0.9041]], "relaxed_in": "r²SCAN+U (U = 1 eV on uranium)", "starting_structure": "a calculated one from the Alexandria database"}, "ground_state": {"method": "r²SCAN+U", "program": "dft", "energy_above_hull_meV_per_atom": 24, "magnetic_order": "antiferromagnetic"}, "notes_on_the_results": {"notes": ["Every transition is moved up by 1.32 eV, which makes the least direct gap 3.91 eV, as in HSE06. That is also its band gap.", "The transition across r²SCAN+U's least direct gap, at Γ, is forbidden or nearly so: its Kane energy 2|p|²/m is under 0.01 eV. The first transition at that point whose mean Kane energy is 1 eV or more lies 2.88 eV higher.", "Direct absorption that is under 1 per μm, but can still matter in a thick piece, begins at the least direct gap of 3.91 eV.", "Some polarisation reaches 1 per μm at 5.21 eV, and at 5.39 eV all of them do, a spread of 0.18 eV. The first polarisation lies at 11° from a and the last at 56° from c, 68° apart.", "Up to 11 eV, the mean ε₂, smoothed by 0.1 eV, has a peak of 4.4 at 8.4 eV."]}, "run_times": {"this_property": ["HSE06 single point with band energies, 2 runs (16 atoms, 30 k-points, spin-polarised): 3.6 min (bands at 5 k-points) and 8.5 min (bands at 7 k-points) on 16 vCPUs.", "PBEsol+U single point, 2 runs (16 atoms, 12 k-points, spin-polarised): 15 to 18 s each on 4 vCPUs (Intel Xeon).", "PBEsol+U search for the lowest filling of the orbitals (16 atoms, 12 k-points, spin-polarised, light settings): 18 s on 4 vCPUs (Intel Xeon).", "r²SCAN+U single point with independent-particle optics, 2 runs (16 atoms, 180 k-points, spin-polarised): 2.2 min (1 k-point for the optics, 61 empty bands) and 39 min (88 empty bands, k·p interpolation between the k-points) on 16 vCPUs (Intel Xeon).", "Together these used 14 vCPU-hours."]}}